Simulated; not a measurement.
{"formula": "Ba2In", "space_group": "I4/mmm", "property": "orbital make-up of the electronic states", "method": {"name": "r²SCAN, with Löwdin's projections of the states", "program": "our DFT code", "known_error": "In our tests on 61 crystals, our DFT code and VASP agreed within 0.05 eV on a centre and 1 point on a share nine times in ten, but another choice of orbitals often changes a share by 10 to 60% of itself, and typically moves a centre by 0.1 eV, or by 0.3 for an early metal's d and 0.7 for a metal's p."}, "notes": ["Our DFT code projects the states on free atoms' orbitals, made orthogonal by Löwdin's method, and our own script averages over energy, so counts and shares are approximate."], "caution": "Some of these results are doubtful; see the notes after them.", "values": {"filled_shells": null, "shares_at_the_fermi_level_percent": null}, "structure": {"cell": {"a": 4.311, "c": 15.74}, "sites": [["Ba", "4e", 0, 0, 0.3733], ["In", "2a", 0, 0, 0]], "relaxed_in": "r²SCAN", "starting_structure": "a calculated one from the Alexandria database"}, "ground_state": {"method": "r²SCAN", "program": "our DFT code", "energy_above_hull_meV_per_atom": 25, "magnetic_order": "antiferromagnetic"}, "notes_on_the_results": {"notes": ["A run for this analysis departs from the ground state's: a moment differs by 0.24 μB. So one of the two isn't converged, or they are in different states. For that reason its figures, which follow, don't count as the crystal's values. Filled states per atom, of the shells that this analysis covers, with their centre, and in brackets their mean energies around the 10% and the 90% mark: Ba 5p, 6.0 electrons at −14.53 eV (−14.86 to −14.31); In 5s, 1.7 electrons at −5.07 eV (−5.65 to −3.28); In 5p, 3.0 electrons at −1.03 eV (−4.00 to −0.30). Energies are from the Fermi level, and states are counted down to −17 eV. A shell may have gaps between its marks, and a little weight in a distant band can pull either one far out.", "A run for this analysis departs from the ground state's: a moment differs by 0.24 μB. So one of the two isn't converged, or they are in different states. For that reason its figures, which follow, don't count as the crystal's values. States at the Fermi level, per eV and per atom of each element: Ba 5d 0.413, In 5s 0.034 and In 5p 0.477. So the states there are 53% Ba 5d, 2% In 5s, 30% In 5p and 15% in other orbitals. The d shell of Ba is wide enough to take in part of its neighbours' states, so its share can be too high. All the states, of both spins, per eV and atom: 0.524 at the Fermi level. Below it they average 0.694 over 0.3 eV and 0.918 over 1.5 eV, and above it 0.930 and 1.314. Within 1.5 eV of the Fermi level, and averaged over about 0.1 eV, that density is highest (2.20) at +1.20 eV. It is lowest (0.52) at the Fermi level.", "The remaining notes are on the crystal's structure and ground state.", "Another structure of this formula, one from the Materials Project in space group Pnma, lies 15 meV per atom below the crystal.", "Only some starts reach its moments, and DFT often gives such a metal moments that the real one lacks, so this one's may not be real."]}, "run_times": {"this_property": ["Our DFT code, r²SCAN single point with density of states, 8 runs (6 atoms, 1,584-point k-mesh for the density of states, spin-polarised): from 58 s (6×6×6 k-mesh) to 2.2 min (900 k-points) on 16 vCPUs (AMD EPYC), summing to 13 min.", "Of these, the runs added for the analysis of the shells (methods run: r²SCAN) used 1.8 vCPU-hours.", "Of these, the runs added for the analysis of the Fermi level (methods run: r²SCAN) used 1.8 vCPU-hours.", "A calculation may also rest on runs that weren't added for it."]}}